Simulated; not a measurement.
{"formula": "CuTcCl6", "space_group": "C2/m", "property": "band gap", "method": {"name": "HSE06, without phonons or spin–orbit coupling", "program": "dft", "known_error": "In our tests on 44 magnetic insulators of 3d metals, HSE06 missed the measured gap, mostly an edge of absorption, by 0.7 eV on average, and was usually too wide."}, "notes": ["Whether the gap is direct is judged in the zone of the magnetic cell, which is twice as large as the crystal's primitive cell and folds its bands.", "The remaining notes are on the crystal's structure and ground state.", "r²SCAN binds monovalent Cu in halides too weakly against divalent Cu and the metal, by 0.3 to 0.5 eV for each Cu atom in our tests against measurement. So it makes the real CuCl, CuBr and CuI unstable, and halides with less Cu too stable.", "r²SCAN+rVV10 can choose the wrong magnetic order, or give one to a crystal that really has none."], "structure": {"cell": {"a": 6.136, "b": 10.404, "c": 6.15, "beta": 112.89}, "sites": [["Cu", "2a", 0, 0, 0], ["Tc", "2d", 0, 0.5, 0.5], ["Cl", "4i", 0.2749, 0, 0.7271], ["Cl", "8j", 0.2397, 0.1548, 0.2422]], "relaxed_in": "r²SCAN+rVV10", "starting_structure": "a calculated one from the Alexandria database"}, "values": {"band_gap_eV": 1.81, "gap_type": "indirect", "least_direct_gap_eV": 2.15}, "ground_state": {"method": "r²SCAN+rVV10", "program": "dft", "energy_above_hull_meV_per_atom": 24, "band_gap_eV": 0.34, "magnetic_order": "antiferromagnetic"}, "run_times": {"this_property": ["HSE06 single point with band energies (16 atoms, 18 k-points, bands at 9 k-points, spin-polarised): 54 s on 16 vCPUs (Intel Xeon)."]}}